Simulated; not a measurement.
{"formula": "Y5Pb3", "space_group": "P6_3/mcm", "property": "an error bar on a formation energy", "method": {"name": "BEEF-vdW's ensemble, starting from the crystal as relaxed in r²SCAN", "program": "VASP 6.6.1", "settings": {"compare": "elements"}, "run_in": "BEEF-vdW", "as_run": ["Energies in BEEF-vdW, by VASP. Each spread is one standard deviation over its ensemble of functionals, with the structures and densities held.", "The crystal was relaxed again in BEEF-vdW, from its ground state's magnetic order, and its volume grew by 1.4% and it lost its moments."], "by_quantity": ["formation energy: BEEF-vdW, with its ensemble's spread"], "in_general": "The crystal, its elements and competing phases are relaxed in BEEF-vdW, which has an ensemble of variants (Wellendorff et al., 2012). All variants are GGAs with the same dispersion, so their spread misses shared errors. Of our 124 nonmagnetic compounds, 65% had a measured enthalpy within one spread. BEEF-vdW's formation enthalpies averaged 0.18 eV per atom too shallow for insulators, 0.12 for carbides, nitrides and borides, and about right for intermetallics. VASP gives the energies, their parts, forces and stresses, and ASE makes the ensemble's members from the parts. Our own scripts step the structures to their minima, take differences between phases, and work out the members' spread and shares."}, "notes": ["Energies in BEEF-vdW, by VASP. Each spread is one standard deviation over its ensemble of functionals, with the structures and densities held.", "It wasn't set against any competing phase.", "All the ensemble's functionals are GGAs, so its spread leaves out what a U or exact exchange would do to d or f electrons with moments. Our 124 test compounds had no moments."], "structure": {"cell": {"a": 9.032, "c": 6.662}, "sites": [["Y", "4d", "1/3", "2/3", 0], ["Y", "6g", 0.239, 0, 0.25], ["Pb", "6g", 0.6066, 0, 0.25]], "relaxed_in": "r²SCAN", "starting_structure": "a calculated one from the Materials Project"}, "values": {"formation_energy_in_BEEF-vdW_in_eV_per_atom": -0.529, "spread_of_the_formation_energy_over_BEEF-vdW's_ensemble_in_eV_per_atom": 0.177}, "notes_on_the_results": {"notes": ["The crystal was relaxed again in BEEF-vdW, from its ground state's magnetic order, and its volume grew by 1.4% and it lost its moments.", "Formation energy: −0.529 eV per atom, with a spread of 0.177, from hcp Y (space group P6_3/mmc) and fcc Pb (space group Fm-3m)."], "on_the_method": {"uncertainty_of_the_calculation": {"formation energy": "0.18 eV per atom"}}}, "run_times": {"this_calculation": ["VASP, BEEF-vdW single point, 4 runs (16 atoms): from 62 s (12 k-points, spin-polarised, light settings) to 10 min (150 k-points, spin-polarised) on 32 vCPUs (AMD EPYC), summing to 24 min.", "The learned potential PET-OMat, finite-difference Hessian to precondition DFT's relaxation (16 atoms): 9 s on 4 vCPUs (Intel Xeon).", "VASP, BEEF-vdW relaxation (16 atoms, 80 k-points, 4 steps): 6.4 min on 32 vCPUs (AMD EPYC).", "VASP, BEEF-vdW single point with its error ensemble (16 atoms, 150 k-points): 4.0 min on 32 vCPUs (AMD EPYC).", "VASP, BEEF-vdW single point with its error ensemble, 2 runs: 15 s (1 atom, 15×15×15 k-mesh) and 35 s (2 atoms, 2,250 k-points) on 16 vCPUs.", "Together these used 19 vCPU-hours."]}}